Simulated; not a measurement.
{"formula": "GaAlO3", "space_group": "R32", "property": "core-level binding energy in X-ray photoemission", "of": {"line": "O 1s"}, "method": {"name": "HSE06 without the valence electrons' spin–orbit coupling, with a core electron taken out of one atom in a supercell of 80 atoms, and the valence electrons relaxed (ΔSCF)", "program": "dft", "known_error": "In our tests without moments, this calculation in HSE06 missed 25 measured lines of B to Ti by 0.45 eV on average, mostly on the low side."}, "notes": ["The hole leaves the supercell charged. The DFT code adds 0.66 eV for its periodic images, with the electrons' permittivity of 3.4 to 3.5 that it gives in r²SCAN.", "Counted from the valence band's top, an energy tells as much of that top as of the atom's charge, and a spectrum that is counted from the Fermi level would lie higher.", "The sites of O are numbered as the structure lists them, and a value without a site is the mean over its atoms.", "The energies are the calculation's own, with no measured line to set their scale. In the supercell, the DFT code's search for a lower state of the electrons was off. Satellites, vibrations and surfaces are left out.", "The remaining notes are on the crystal's structure and ground state.", "The gap in r²SCAN is typically 20 to 30% too narrow, by our tests."], "values": {"binding_energy_from_the_valence_band_top_eV": 526.99, "binding_energy_from_the_valence_band_top_by_site_eV": {"O1": 526.9, "O2": 527.08}, "counted_from": "the valence band's top"}, "structure": {"cell": {"a": 4.876, "c": 13.212}, "sites": [["Ga", "6c", 0, 0, 0.1043], ["Al", "6c", 0, 0, 0.3971], ["O", "9d", 0.3165, 0, 0], ["O", "9e", 0.7055, 0, 0.5]], "relaxed_in": "r²SCAN", "starting_structure": "an ordered model of a disordered alloy, made by putting other elements into a structure from the Materials Project or the Crystallography Open Database and relaxing it with the learned potential PET-OMat"}, "ground_state": {"method": "r²SCAN", "program": "dft", "energy_above_hull_meV_per_atom": 20, "magnetic_order": "none"}, "notes_on_the_results": {"notes": ["The same calculation in plain r²SCAN gives a mean of 528.46 eV. Part of that difference is the core's own, and alike in all of the element's crystals."]}, "run_times": {"this_property": ["HSE06 single point (10 atoms, 72 k-points): 13 s on 16 vCPUs (AMD EPYC).", "r²SCAN DFPT permittivity and Born charges with their ground state (10 atoms, 100 k-points, further k-points of its own for the field's response): 11 s on 4 vCPUs (AMD EPYC).", "pydefect, image-charge correction: 3 s on 4 vCPUs (AMD EPYC).", "HSE06 ΔSCF core-level binding energy from a ground state and a spin-polarised core-hole run, 2 runs (80 atoms, 9 k-points): 23 to 24 min each on 16 vCPUs (AMD EPYC).", "r²SCAN single point (10 atoms, 72 k-points): 5 s on 4 vCPUs (AMD EPYC).", "r²SCAN ΔSCF core-level binding energy from a ground state and a spin-polarised core-hole run, 2 runs (80 atoms, 9 k-points): 61 to 62 s each on 16 vCPUs (AMD EPYC).", "Together these used 13 vCPU-hours."]}}